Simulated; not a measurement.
{"formula": "Ca2TaWN5", "space_group": "Cmc2_1", "property": "electronic permittivity and Born charges", "method": {"name": "HSE06 perturbation theory, with the ions held, on the structure from r²SCAN", "program": "dft", "known_error": "In our tests of HSE06 on 19 crystals without moments, the electronic permittivity was typically 2% from the measured one, and at worst 35% too low."}, "notes": ["The indices and the reflectance, at normal incidence, hold well below the gap and above the vibrations, and the polarisability is by Clausius and Mossotti's relation. A single permittivity is a mean over directions, and the single index and the reflectance follow from the mean electronic permittivity. The principal indices are listed lowest first, and the birefringence is their spread.", "Tensors have x along a and y in the plane of a and b, and a Born tensor is that of the atom at its site's listed position, with a row for each direction of the field. An element's sites are numbered in the structure's order.", "The structure's stability wasn't tested in HSE06.", "The values leave out spin–orbit coupling.", "The remaining notes are on the crystal's structure and ground state.", "The gap in r²SCAN is typically 20 to 30% too narrow, by our tests."], "values": {"electronic_permittivity": 6.42, "refractive_index": 2.53, "principal_refractive_indices": [2.249, 2.595, 2.732], "birefringence": 0.484, "reflectance_below_the_gap": 0.188, "electronic_polarisability_Å3_per_formula_unit": 18.5, "electronic_permittivity_tensor": [[7.47, 0, 0], [0, 6.73, 0], [0, 0, 5.06]], "born_charges_e": [{"site": "Ca1", "mean": 2.39, "tensor": [[2.13, 0, 0], [0, 2.1, 0.36], [0, 0.58, 2.92]]}, {"site": "Ca2", "mean": 2.64, "tensor": [[2.25, 0, 0], [0, 2.92, -0.44], [0, 0.53, 2.75]]}, {"site": "Ta", "mean": 5.05, "tensor": [[7.63, 0, 0], [0, 4.65, -0.76], [0, -0.16, 2.86]]}, {"site": "W", "mean": 5.18, "tensor": [[6.15, 0, 0], [0, 6.67, 0.25], [0, 0.68, 2.71]]}, {"site": "N1", "mean": -3.29, "tensor": [[-5.53, 0, 0], [0, -2.8, -0.19], [0, -0.23, -1.54]]}, {"site": "N2", "mean": -3.4, "tensor": [[-5.72, 0, 0], [0, -1.52, -0.03], [0, 0.09, -2.97]]}, {"site": "N3", "mean": -3.11, "tensor": [[-3.23, 0, 0], [0, -4.39, -0.44], [0, -0.45, -1.71]]}, {"site": "N4", "mean": -3.03, "tensor": [[-2.13, 0, 0], [0, -5.08, -0.74], [0, -0.42, -1.87]]}, {"site": "N5", "mean": -2.42, "tensor": [[-1.56, 0, 0], [0, -2.54, 0.69], [0, 0.62, -3.16]]}]}, "structure": {"cell": {"a": 3.286, "b": 13.36, "c": 10.987}, "sites": [["Ca", "4a", 0, 0.0917, 0], ["Ca", "4a", 0, 0.1481, 0.3468], ["Ta", "4a", 0, 0.2284, 0.6222], ["W", "4a", 0, 0.4517, 0.2266], ["N", "4a", 0, 0.0478, 0.6367], ["N", "4a", 0, 0.2754, 0.0108], ["N", "4a", 0, 0.3138, 0.2584], ["N", "4a", 0, 0.3655, 0.6622], ["N", "4a", 0, 0.4941, 0.8765]], "relaxed_in": "r²SCAN", "starting_structure": "a calculated one from the Alexandria database"}, "ground_state": {"method": "r²SCAN", "program": "dft", "energy_above_hull_meV_per_atom": 62, "magnetic_order": "none"}, "run_times": {"this_property": ["HSE06 single point (18 atoms, 20 k-points): 18 s on 16 vCPUs (Intel Xeon).", "HSE06 DFPT permittivity and Born charges with their ground state (18 atoms, 20 k-points, further k-points of its own for the field's response): 1.7 min on 16 vCPUs (Intel Xeon).", "Together these used 32 vCPU-minutes."]}}